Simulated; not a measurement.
{"material": "amorphous SiO₂/largely crystalline HfO₂ with an oxide layer of 75% Ti and 25% Bi", "family": "dipole layers between amorphous silica and largely crystalline hafnia", "design": {"dopant": "Ti", "codopant": "Bi", "share": 25}, "added_cations_1e14_per_cm2": {"Bi": 1.81, "Ti": 5.44}, "method": "Learned potentials made this structure. NEP89 quenched the two films, and PET-MAD relaxed them, and then, with every mass set to 25 u, melted the middle of the stack at 5000 K, held it at 3200 K for 4.5 ps, cooled it to 1400 K in 9 ps and then to 100 K, and relaxed it. r²SCAN at 500 eV (PAW, Γ point, dipole correction) then relaxed it for up to 12 steps, towards 0.12 eV/Å. Atoms tagged 0 stayed where the potentials put them, and those tagged 2 moved as one body. The undoped stacks' and crystalline oxides' values were calculated beforehand in the DFT code, with the same PAW files. A threshold shift is the vacuum step of a blank, which is the same stack with a layer of HfO₂, less this stack's.", "check_against_measurements": "This method missed its check: for six elements, differences between mean shifts were 0.32 V off, where 0.25 was allowed and predicting no change gives 0.44. That supports a large change's direction, and not its size. The other quantities are unchecked. No measured shift was compared for Bi. Measured with Ti alone, in other stacks: about +0.25 V for 1 nm of its oxide (Maeng et al., Applied Physics Letters 96, 082905, 2010).", "limits": "There is no silicon channel, gate metal or fixed charge, and the layer was put at the interface by hand. The potentials have no explicit long-range electrostatics. PET-MAD's energies favour large dipoles more than r²SCAN's do, so it probably exaggerates differences between layers. The slab's free faces can set its gap. The melt's height is fixed by an assumed volume for each oxide, which the added thickness mostly repeats.", "note": "This is one small glass. Its step scatters from glass to glass by 0.6 to 1.2 V, depending on the layer, so only the mean of many is a prediction. A state's shares are as the DFT code divides it among the atoms, and another division would give other shares.", "zero_of_the_shifts": "The blank only adds HfO₂ to HfO₂, which should shift nothing, yet its vacuum step lies 0.26 ± 0.05 V from that of the stack with no layer, for an unknown cause. So the zero of these shifts is unsure by about that much, and those from the blank were mostly more negative than the measured ones.", "threshold_shift_of_all_cells_V": {"mean": -0.28, "standard_error": 0.057, "cells": 126, "mean_from_the_stack_with_no_layer": -0.018}, "r2SCAN": {"vacuum_step_hafnia_less_silica_eV": -0.293, "slab_gap_eV": 2.907, "highest_filled_state_shares": {"O": 0.96, "Si": 0.0, "Hf": 0.04, "Ti": 0.0, "Bi": 0.0}, "lowest_empty_state_shares": {"O": 0.21, "Si": 0.02, "Hf": 0.01, "Ti": 0.76, "Bi": 0.0}, "threshold_shift_V": -1.266, "largest_force_left_eV_per_angstrom": 0.067, "dopants": {"Bi": {"effective_coordination_number": 4.19, "oxygen_bond_angstrom": 2.211, "share_of_its_oxygens_on_Si": 0.11, "share_of_its_oxygens_on_Hf": 0.67}, "Ti": {"effective_coordination_number": 4.3, "oxygen_bond_angstrom": 1.865, "share_of_its_oxygens_on_Si": 0.36, "share_of_its_oxygens_on_Hf": 0.45}}, "Si_O_Si_bridges": 42, "oxygens_on_one_Si": 12, "O_O_bonds": 0}, "structure_from_the_learned_potentials": {"cell_angstrom": [10.5, 10.5, 29.0], "elements": "O O Si O O O O Si Si O O Si O O O Si O O Si Si Si O O Si O O O Si O O Si Si O O O O O Si Si O O O Si Si O O Si O O Si O O O O O O O O O Si O Si Si O O O O Si Si O O Si O Hf O Hf O Hf Hf O O Hf Hf O O O O Hf O O O O O O O Hf O Hf O Hf O Hf O O Hf O O Hf O O O Hf O Hf O O O O O Hf O O O Hf O O O O Hf Hf O Hf Hf Hf O O O Hf O O O O O Hf O Ti Ti Ti Bi O O Ti O Ti O O O O Ti O O O Bi O O O O", "tags": "01110100010100111001001000001100110001001010111011101010000110101111011111221112112122221122211211111212211122222222111112111212122112122221122211111111111111111111111", "positions_angstrom": [[2.293, 9.936, 7.164], [7.034, 0.581, 10.557], [3.293, 0.924, 15.428], [2.441, 5.639, 10.611], [10.026, 10.475, 7.369], [6.71, 7.059, 12.998], [7.614, 9.796, 6.06], [3.198, 8.731, 6.569], [0.568, 2.601, 8.637], [10.038, 3.827, 15.34], [9.346, 1.275, 5.272], [4.008, 9.464, 10.852], [1.461, 1.271, 8.644], [9.196, 4.045, 5.403], [5.56, 3.6, 13.088], [6.764, 5.766, 9.707], [5.26, 8.743, 11.554], [6.15, 9.936, 8.216], [1.002, 10.329, 8.063], [9.25, 4.051, 10.745], [3.392, 6.002, 7.445], [3.493, 7.612, 7.722], [8.846, 3.404, 12.188], [0.441, 7.893, 5.769], [5.853, 1.203, 6.254], [0.282, 7.858, 7.41], [1.754, 5.787, 7.512], [6.083, 5.442, 6.711], [7.016, 7.225, 10.295], [4.476, 0.227, 9.978], [0.398, 6.431, 8.221], [9.341, 2.633, 6.192], [8.089, 4.815, 9.882], [3.782, 3.544, 10.966], [2.081, 8.043, 5.497], [0.166, 2.857, 7.095], [4.703, 9.292, 6.087], [2.988, 4.341, 9.775], [6.062, 10.117, 6.599], [10.09, 9.16, 5.188], [3.47, 10.041, 14.516], [6.029, 2.026, 8.715], [2.97, 5.917, 13.891], [9.2, 10.286, 5.964], [0.824, 9.516, 9.49], [2.9, 10.034, 11.906], [1.479, 8.266, 10.227], [9.614, 5.577, 7.625], [7.954, 8.976, 11.764], [4.825, 4.433, 11.915], [1.682, 3.628, 9.209], [6.267, 6.156, 8.154], [7.676, 6.578, 16.691], [4.55, 5.86, 6.244], [1.273, 7.707, 11.796], [10.116, 6.56, 5.257], [7.469, 5.895, 5.938], [5.995, 3.833, 6.715], [8.076, 2.392, 7.172], [5.951, 0.56, 9.391], [0.774, 9.909, 13.635], [9.087, 5.544, 6.048], [7.939, 0.082, 11.808], [3.85, 4.76, 8.415], [0.582, 6.978, 9.69], [1.549, 5.536, 13.154], [5.698, 5.078, 10.713], [1.205, 5.965, 11.625], [6.465, 2.39, 7.197], [9.862, 2.897, 9.724], [10.383, 5.143, 11.21], [6.708, 7.971, 11.692], [5.613, 7.629, 15.409], [0.163, 2.031, 16.124], [4.611, 0.458, 21.803], [8.103, 1.72, 23.382], [4.724, 6.106, 18.17], [1.233, 6.056, 19.76], [4.09, 8.607, 16.082], [6.349, 2.871, 23.811], [2.52, 4.285, 20.168], [8.188, 3.129, 19.693], [9.849, 4.305, 22.279], [4.904, 1.262, 18.817], [4.61, 5.707, 21.797], [9.856, 0.429, 23.756], [1.1, 0.463, 21.798], [4.605, 6.967, 23.379], [9.461, 0.53, 11.525], [6.332, 9.196, 20.148], [9.859, 8.12, 23.809], [8.106, 8.436, 21.996], [4.608, 8.434, 21.99], [3.673, 3.704, 17.817], [1.05, 0.844, 18.397], [4.604, 1.72, 23.382], [3.197, 9.403, 20.146], [4.717, 7.698, 19.67], [3.164, 5.077, 15.253], [6.366, 10.372, 18.317], [9.896, 6.824, 19.174], [1.101, 1.72, 23.38], [7.338, 2.593, 15.016], [1.1, 3.187, 21.989], [1.102, 6.97, 23.376], [9.767, 9.39, 20.187], [8.025, 5.27, 14.372], [7.954, 0.191, 15.097], [6.36, 0.429, 23.753], [4.603, 3.181, 21.987], [2.852, 5.678, 23.741], [9.856, 9.557, 22.282], [8.099, 5.713, 21.798], [2.852, 4.3, 22.276], [8.1, 3.186, 21.991], [1.094, 5.711, 21.796], [6.425, 0.017, 16.334], [3.279, 0.064, 16.814], [2.787, 1.864, 20.022], [8.298, 7.926, 19.754], [0.06, 3.183, 17.814], [2.853, 8.118, 23.807], [9.764, 1.777, 20.119], [4.328, 3.131, 19.535], [10.033, 4.26, 20.162], [6.354, 5.678, 23.755], [6.267, 3.71, 20.094], [6.353, 8.119, 23.812], [3.055, 0.27, 18.845], [6.359, 9.553, 22.284], [8.111, 0.462, 21.8], [0.959, 2.72, 19.662], [9.549, 0.258, 18.765], [6.352, 4.304, 22.281], [4.481, 1.98, 15.27], [9.851, 2.871, 23.809], [2.853, 0.428, 23.749], [8.105, 6.967, 23.383], [2.852, 2.869, 23.807], [6.699, 6.743, 19.347], [1.526, 5.376, 17.871], [1.105, 8.437, 21.985], [9.85, 5.679, 23.751], [2.856, 9.553, 22.282], [7.333, 0.509, 13.232], [6.571, 5.618, 17.678], [3.248, 5.441, 17.109], [5.668, 3.325, 14.946], [9.801, 5.257, 17.111], [2.856, 7.019, 19.853], [5.784, 4.571, 16.251], [7.25, 7.174, 14.776], [1.875, 1.651, 15.223], [8.615, 3.667, 14.083], [2.951, 7.542, 14.147], [4.09, 5.61, 12.767], [8.17, 8.718, 14.831], [2.901, 7.308, 16.786], [2.269, 9.096, 13.317], [3.083, 8.374, 10.063], [7.733, 1.38, 18.769], [8.141, 9.25, 18.252], [0.419, 1.321, 12.668], [8.008, 4.388, 18.126], [4.799, 8.951, 18.046], [9.64, 1.583, 14.316], [9.415, 0.565, 16.657]]}, "structure_after_r2SCAN": {"cell_angstrom": [10.5, 10.5, 29.0], "elements": "O O Si O O O O Si Si O O Si O O O Si O O Si Si Si O O Si O O O Si O O Si Si O O O O O Si Si O O O Si Si O O Si O O Si O O O O O O O O O Si O Si Si O O O O Si Si O O Si O Hf O Hf O Hf Hf O O Hf Hf O O O O Hf O O O O O O O Hf O Hf O Hf O Hf O O Hf O O Hf O O O Hf O Hf O O O O O Hf O O O Hf O O O O Hf Hf O Hf Hf Hf O O O Hf O O O O O Hf O Ti Ti Ti Bi O O Ti O Ti O O O O Ti O O O Bi O O O O", "tags": "01110100010100111001001000001100110001001010111011101010000110101111011111221112112122221122211211111212211122222222111112111212122112122221122211111111111111111111111", "positions_angstrom": [[2.293, 9.936, 7.164], [7.024, 0.552, 10.535], [3.225, 0.885, 15.334], [2.412, 5.622, 10.594], [10.026, 10.475, 7.369], [6.708, 6.971, 12.925], [7.614, 9.796, 6.06], [3.198, 8.731, 6.569], [0.568, 2.601, 8.637], [10.014, 3.742, 15.279], [9.346, 1.275, 5.272], [4.019, 9.413, 10.82], [1.461, 1.271, 8.644], [9.196, 4.045, 5.403], [5.618, 3.617, 13.015], [6.758, 5.76, 9.7], [5.288, 8.678, 11.471], [6.15, 9.936, 8.216], [1.002, 10.329, 8.063], [9.207, 4.006, 10.718], [3.392, 6.002, 7.445], [3.493, 7.612, 7.722], [8.864, 3.358, 12.17], [0.441, 7.893, 5.769], [5.853, 1.203, 6.254], [0.282, 7.858, 7.41], [1.754, 5.787, 7.512], [6.083, 5.442, 6.711], [7.147, 7.2, 10.263], [4.463, 0.203, 9.963], [0.398, 6.431, 8.221], [9.341, 2.633, 6.192], [8.0, 4.706, 9.869], [3.801, 3.541, 10.941], [2.081, 8.043, 5.497], [0.166, 2.857, 7.095], [4.703, 9.292, 6.087], [2.986, 4.335, 9.77], [6.062, 10.117, 6.599], [10.09, 9.16, 5.188], [3.397, 9.998, 14.433], [6.029, 2.026, 8.715], [2.848, 5.867, 13.854], [9.2, 10.286, 5.964], [0.838, 9.513, 9.483], [2.887, 9.961, 11.859], [1.492, 8.263, 10.214], [9.614, 5.577, 7.625], [7.957, 8.96, 11.782], [4.813, 4.456, 11.898], [1.678, 3.63, 9.199], [6.267, 6.156, 8.154], [7.508, 6.561, 16.655], [4.55, 5.86, 6.244], [1.247, 7.693, 11.767], [10.116, 6.56, 5.257], [7.469, 5.895, 5.938], [5.995, 3.833, 6.715], [8.076, 2.392, 7.172], [5.937, 0.557, 9.386], [0.7, 9.866, 13.575], [9.087, 5.544, 6.048], [7.931, 0.066, 11.784], [3.85, 4.76, 8.415], [0.584, 6.98, 9.684], [1.444, 5.495, 13.084], [5.621, 5.201, 10.705], [1.137, 5.954, 11.558], [6.465, 2.39, 7.197], [9.853, 2.873, 9.703], [10.315, 5.148, 11.109], [6.746, 7.925, 11.652], [5.488, 7.575, 15.28], [0.086, 1.934, 16.094], [4.44, 0.338, 21.696], [7.932, 1.6, 23.275], [4.594, 6.083, 18.038], [1.054, 5.952, 19.672], [3.985, 8.558, 15.998], [6.178, 2.751, 23.704], [2.324, 4.172, 20.057], [8.034, 3.038, 19.585], [9.678, 4.186, 22.172], [4.753, 1.18, 18.735], [4.44, 5.588, 21.69], [9.685, 0.31, 23.649], [0.929, 0.343, 21.691], [4.434, 6.848, 23.272], [9.445, 0.514, 11.469], [6.178, 9.101, 20.043], [9.688, 8.001, 23.702], [7.936, 8.316, 21.888], [4.437, 8.315, 21.883], [3.579, 3.691, 17.748], [0.901, 0.75, 18.271], [4.433, 1.6, 23.275], [3.043, 9.282, 20.024], [4.542, 7.612, 19.568], [2.985, 5.025, 15.212], [6.213, 10.296, 18.23], [9.717, 6.718, 19.069], [0.93, 1.601, 23.273], [7.298, 2.546, 15.017], [0.929, 3.067, 21.882], [0.932, 6.851, 23.268], [9.614, 9.276, 20.083], [8.012, 5.22, 14.383], [7.839, 0.147, 15.063], [6.189, 0.31, 23.646], [4.432, 3.062, 21.88], [2.682, 5.558, 23.634], [9.685, 9.438, 22.175], [7.928, 5.594, 21.691], [2.681, 4.181, 22.169], [7.93, 3.066, 21.884], [0.924, 5.591, 21.688], [6.273, -0.048, 16.244], [3.204, 0.044, 16.724], [2.633, 1.753, 19.923], [8.125, 7.846, 19.653], [-0.094, 3.1, 17.753], [2.682, 7.998, 23.7], [9.6, 1.67, 20.033], [4.178, 3.028, 19.451], [9.872, 4.157, 20.062], [6.183, 5.558, 23.648], [6.114, 3.612, 19.99], [6.182, 8.0, 23.705], [2.905, 0.175, 18.75], [6.188, 9.433, 22.177], [7.94, 0.343, 21.693], [0.803, 2.604, 19.603], [9.395, 0.164, 18.681], [6.181, 4.185, 22.174], [4.401, 1.943, 15.129], [9.68, 2.752, 23.702], [2.682, 0.309, 23.642], [7.934, 6.848, 23.276], [2.681, 2.75, 23.7], [6.542, 6.633, 19.288], [1.337, 5.317, 17.755], [0.935, 8.318, 21.878], [9.679, 5.559, 23.644], [2.686, 9.434, 22.175], [7.29, 0.51, 13.183], [6.423, 5.56, 17.617], [3.072, 5.42, 17.049], [5.63, 3.277, 14.87], [9.657, 5.189, 17.023], [2.696, 6.881, 19.728], [5.68, 4.541, 16.123], [7.153, 7.125, 14.737], [1.792, 1.592, 15.137], [8.577, 3.608, 14.067], [2.833, 7.489, 14.104], [4.016, 5.557, 12.786], [8.055, 8.673, 14.794], [2.766, 7.287, 16.708], [2.189, 9.041, 13.261], [3.094, 8.322, 10.03], [7.582, 1.298, 18.66], [7.984, 9.172, 18.155], [0.369, 1.304, 12.658], [7.859, 4.307, 18.019], [4.661, 8.877, 17.947], [9.57, 1.519, 14.281], [9.283, 0.496, 16.582]]}, "run_times": ["melt and quench of 2 cells with the learned potential PET-MAD, 64 runs (167 atoms): 2,158 to 6,281 s each on 4 vCPUs (AMD EPYC, Intel Xeon).", "r²SCAN relaxation, 128 runs (167 atoms): 103 to 1,185 s each on 16 vCPUs (AMD EPYC, Intel Xeon).", "HSE06 single point, 4 runs (167 atoms): 488 to 725 s each on 16 vCPUs (AMD EPYC, Intel Xeon)."]}